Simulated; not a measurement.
{"formula": "AgNiTe2", "space_group": "R-3m", "property": "relaxed structure and formation energy", "method": {"name": "r²SCAN", "program": "dft", "known_error": "On magnetic metals in our tests, it missed measured formation enthalpies by 0.08 eV per atom and volumes by 2% on average. Its competing phases and elements may have used any of our builds. Put on one zero, their energies agreed within 0.13 meV per atom in nine of ten, but about one magnetic run in fifty ended in another state."}, "notes": ["A learned potential took the relaxation's first steps, and DFT finished it. No distortion of lower symmetry was looked for, except any that an order of spins or orbitals brings, so the crystal may be unstable against one.", "The values with spin–orbit coupling rest on a further run, with no atom moved and the spins started along c. All the others leave it out.", "The hull is built from a list of measured and predicted phases of these elements, in the same method. Most of those were relaxed by a learned potential and then loosely by DFT, which in a few left the potential's cell as it was.", "In our tests the cohesive energies of 22 transition metals missed by 0.4 eV per atom on average, and a compound carries its elements' errors in proportion.", "The states at the Fermi level are averaged over about 0.1 eV.", "The formation energy is relative to fcc Ag, ferromagnetic fcc Ni and trigonal Te."], "caution": "Some of these results are doubtful; see the notes after them.", "values": {"formation_energy_eV_per_atom": -0.089, "energy_above_hull_meV_per_atom": 88, "cohesive_energy_eV_per_atom": 3.1, "band_gap_eV": 0.0, "states_at_fermi_level_per_eV_per_atom": 0.51, "unenhanced_sommerfeld_coefficient_mJ_per_K2_per_mol_of_atoms": 1.21, "density_g_per_cm3": 8.03, "volume_Å3_per_atom": 21.81, "magnetic_order": "ferromagnetic", "kind_of_order_is_decided_in_this_method": false, "net_moment_μB_per_formula_unit": 0.54, "formation_energy_with_spin_orbit_eV_per_atom": -0.085, "band_gap_with_spin_orbit_eV": 0.0, "states_at_fermi_level_with_spin_orbit_per_eV_per_atom": 0.49, "dimensions_of_bonding": 3, "is_polar": false, "nearest_neighbours_Å": {"Ni–Te": 2.63, "Ag–Te": 2.99}, "neighbours": {"Ag": "6 Te at 2.99 Å [AgTe₆ octahedron, angles 80 to 100°]", "Ni": "6 Te at 2.63 Å [NiTe₆ octahedron, angles 87 to 93°]", "Te": "3 Ni at 2.63 Å and 3 Ag at 2.99 Å"}, "shortest_distances_of_other_pairs_Å": {"Ag–Ag": 3.83, "Ni–Ni": 3.83}, "lowest_mixture_of_other_formulas": [{"formula": "Ni3Te4", "space_group": "Fd-3m", "share_of_atoms": 0.438, "formation_energy_eV_per_atom": -0.221, "structure_is_by_analogy": true}, {"formula": "Ag2Te", "space_group": "P2_1/c", "share_of_atoms": 0.375, "formation_energy_eV_per_atom": -0.103, "structure_is_from": "our own calculations"}, {"formula": "NiTe2", "space_group": "P-3m1", "share_of_atoms": 0.188, "formation_energy_eV_per_atom": -0.225, "structure_is_from": "the Materials Project"}], "energy_above_that_mixture_meV_per_atom": 88}, "structure": {"cell": {"a": 3.831, "c": 20.59}, "sites": [["Ag", "3a", 0, 0, 0], ["Ni", "3b", 0, 0, 0.5], ["Te", "6c", 0, 0, 0.2359]], "relaxed_in": "r²SCAN", "before_relaxation": {"source": "a calculated one from the Alexandria database", "space_group": "R-3m", "cell": {"a": 3.795, "c": 21.154}, "sites": [["Ag", "3a", 0, 0, 0], ["Ni", "3b", 0, 0, 0.5], ["Te", "6c", 0, 0, 0.2349]]}}, "notes_on_the_results": {"notes": ["Through its 6 Te, Ag shares edges with 6 Ag and 6 Ni, and corners with 6 Ni. Through its 6 Te, Ni shares edges with 6 Ag and 6 Ni, and corners with 6 Ag.", "Another structure of this formula, one from the Materials Project in space group R3m, lies 29 meV per atom above the crystal.", "The magnetic order is undecided, since the lowest states are too close to rank with confidence. DFT often gives a metal weak moments that the real one lacks, so this one's may not be real."]}, "run_times": {"relaxation_and_ground_state": ["The learned potential PET-OMat, first guess at the structure, which DFT may not use (4 atoms): 7 s on 4 vCPUs (Intel Xeon).", "r²SCAN single point, 7 runs: from 7 s (4 atoms, 108 k-points, spin-polarised) to 26 s (8 atoms, 200 k-points, spin-polarised, light settings) on 4 vCPUs (Intel Xeon), summing to 1.8 min.", "r²SCAN single point, 6 runs (spin-polarised): from 36 s (8 atoms, 1,568 k-points) to 1.9 min (16 atoms, 784 k-points) on 16 vCPUs, summing to 7.6 min.", "r²SCAN relaxation, 2 runs (4 atoms, 500 k-points, 5 steps): 10 s and 18 s (spin-polarised) on 4 vCPUs (Intel Xeon).", "r²SCAN relaxation, 8 runs: from 13 s (4 atoms, 3,136 k-points, 5 steps) to 2.5 min (16 atoms, 784 k-points, spin-polarised, 5 steps) on 16 vCPUs (Intel Xeon), summing to 7.0 min.", "r²SCAN single point, 2 runs (8 atoms, 200 k-points, spin-polarised, light settings): 86 s to 2.0 min each on 4 vCPUs (Intel Xeon).", "r²SCAN relaxation (16 atoms, 121 k-points, spin-polarised, 5 steps): 2.5 min on 16 vCPUs (Intel Xeon).", "r²SCAN single point with band energies (4 atoms, 3,136 k-points, bands at 300 k-points, spin-polarised): 32 s on 16 vCPUs (AMD EPYC).", "r²SCAN single point with density of states (4 atoms, 1,728 k-points, spin-polarised): 20 s on 16 vCPUs (Intel Xeon).", "r²SCAN+SOC single point with density of states (4 atoms, 1,728 k-points): 48 s on 16 vCPUs (Intel Xeon).", "Together these used 5.4 vCPU-hours."]}}